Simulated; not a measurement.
{"formula": "ZrNbMn2", "space_group": "P4/mmm", "property": "relaxed structure and formation energy", "method": {"name": "r²SCAN", "program": "dft", "known_error": "On magnetic metals in our tests, it missed measured formation enthalpies by 0.08 eV per atom and volumes by 2% on average. Its competing phases and elements may have used any of our builds. Put on one zero, their energies agreed within 0.13 meV per atom in nine of ten, but about one magnetic run in fifty ended in another state."}, "notes": ["A learned potential took the relaxation's first steps, and DFT finished it. No distortion of lower symmetry was looked for, except any that an order of spins or orbitals brings, so the crystal may be unstable against one.", "The hull is built from a list of measured and predicted phases of these elements, in the same method. Most of those were relaxed by a learned potential and then loosely by DFT, which in a few left the potential's cell as it was.", "In our tests the cohesive energies of 22 transition metals missed by 0.4 eV per atom on average, and a compound carries its elements' errors in proportion.", "The states at the Fermi level are averaged over about 0.1 eV.", "The formation energy is relative to ω-Zr (lower in r²SCAN than its usual form), bcc Nb and antiferromagnetic δ-Mn (lower in r²SCAN than its usual form).", "r²SCAN can give a metal moments that are too large, or that the real one lacks, and can choose the wrong order.", "r²SCAN's large moments on Mn made several metals' volumes over 5% too large in our tests."], "values": {"formation_energy_eV_per_atom": 0.029, "energy_above_hull_meV_per_atom": 157, "cohesive_energy_eV_per_atom": 4.62, "band_gap_eV": 0.0, "states_at_fermi_level_per_eV_per_atom": 0.91, "unenhanced_sommerfeld_coefficient_mJ_per_K2_per_mol_of_atoms": 2.15, "density_g_per_cm3": 7.01, "volume_Å3_per_atom": 17.4, "magnetic_order": "ferrimagnetic", "kind_of_order_is_decided_in_this_method": true, "net_moment_μB_per_formula_unit": 3.92, "dimensions_of_bonding": 3, "is_polar": false, "nearest_neighbours_Å": {"Nb–Mn": 2.68, "Zr–Mn": 2.99}, "neighbours": {"Zr": "8 Mn at 2.99 Å, 4 Zr at 3.19 Å and 2 Nb at 3.43 Å", "Nb": "8 Mn at 2.68 Å, 4 Nb at 3.19 Å and 2 Zr at 3.43 Å", "Mn": "4 Nb at 2.68 Å, 5 Mn (1 at 2.92 and 4 at 3.19 Å) and 4 Zr at 2.99 Å"}, "lowest_mixture_of_other_formulas": [{"formula": "ZrMn2", "space_group": "P6_3/mmc", "share_of_atoms": 0.75, "formation_energy_eV_per_atom": -0.171, "structure_is_from": "the Materials Project"}, {"formula": "Nb", "share_of_atoms": 0.25}], "energy_above_that_mixture_meV_per_atom": 157}, "structure": {"cell": {"a": 3.185, "c": 6.861}, "sites": [["Zr", "1a", 0, 0, 0], ["Nb", "1b", 0, 0, 0.5], ["Mn", "2h", 0.5, 0.5, 0.2875]], "relaxed_in": "r²SCAN", "before_relaxation": {"source": "a calculated one from the Alexandria database", "space_group": "P4/mmm", "cell": {"a": 3.124, "c": 6.293}, "sites": [["Zr", "1a", 0, 0, 0], ["Nb", "1b", 0, 0, 0.5], ["Mn", "2h", 0.5, 0.5, 0.2638]]}}, "notes_on_the_results": {"notes": ["Another structure of this formula, one built by analogy with a form of ZrNbTc₂, in space group I4/mmm, lies 30 meV per atom below the crystal. That structure has a formation energy of −0.001 eV per atom and 17.4 Å³ per atom, and is listed with 4 atoms in its primitive cell. On its own mesh of k-points, that structure's gap is zero in r²SCAN."]}, "run_times": {"relaxation_and_ground_state": ["The learned potential PET-OMat, first guess at the structure, which DFT may not use (4 atoms): 7 s on 4 vCPUs (AMD EPYC).", "r²SCAN single point, 26 runs: from 6 s (4 atoms, 512 k-points, light settings) to 47 s (8 atoms, 676 k-points, spin-polarised) on 4 vCPUs, summing to 6.6 min.", "r²SCAN single point, 2 runs (8 atoms, spin-polarised): 13 s (648 k-points) and 23 s (1,734 k-points) on 16 vCPUs (AMD EPYC).", "r²SCAN relaxation, 3 runs (4 atoms): from 11 s (576 k-points, 5 steps) to 22 s (512 k-points, spin-polarised, 7 steps) on 4 vCPUs, summing to 48 s.", "r²SCAN relaxation, 5 runs: from 11 s (4 atoms, 3,468 k-points, 5 steps) to 17 s (4 atoms, 3,072 k-points, spin-polarised, 6 steps) on 16 vCPUs (AMD EPYC), summing to 74 s.", "r²SCAN single point, 9 runs (spin-polarised, light settings): from 11 s (4 atoms, 486 k-points) to 2.4 min (8 atoms, 256 k-points) on 4 vCPUs, summing to 8.5 min.", "r²SCAN relaxation, 4 runs (8 atoms, spin-polarised): from 48 s (288 k-points, 5 steps) to 2.0 min (1,734 k-points, 6 steps) on 16 vCPUs (AMD EPYC), summing to 5.2 min.", "r²SCAN single point with band energies (4 atoms, 3,072 k-points, bands at 288 k-points, spin-polarised): 13 s on 16 vCPUs (AMD EPYC).", "Together these used 3.0 vCPU-hours."]}}